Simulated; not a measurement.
{"formula": "RbSrMnBr5", "space_group": "C2/c", "property": "band gap", "method": {"name": "HSE06, without phonons or spin–orbit coupling", "program": "dft"}, "notes": ["Excitations within a partly filled d shell can absorb light far below this gap.", "The remaining notes are on the crystal's structure and ground state.", "r²SCAN+U+rVV10 can choose the wrong magnetic order, or give one to a crystal that really has none."], "caution": "The crystal's structure or ground state is in some doubt; see the notes after the results.", "values": {"band_gap_eV": 4.96, "gap_type": "direct", "valence_top_at": "Γ", "conduction_bottom_at": "Γ", "least_direct_gap_eV": 4.96, "sizes_of_the_largest_moments_within_atomic_spheres_μB": {"Mn": 4.44}}, "structure": {"cell": {"a": 9.537, "b": 13.017, "c": 10.379, "beta": 112.29}, "sites": [["Rb", "4e", 0, 0.3561, 0.25], ["Sr", "4a", 0, 0, 0], ["Mn", "4e", 0, 0.683, 0.25], ["Br", "4e", 0, 0.102, 0.25], ["Br", "8f", 0.1288, 0.2092, 0.6271], ["Br", "8f", 0.1723, 0.4294, 0.9457]], "relaxed_in": "r²SCAN+U+rVV10 (U = 1.7 eV on Mn)", "starting_structure": "a calculated one from the Alexandria database"}, "ground_state": {"method": "r²SCAN+U+rVV10", "program": "dft", "energy_above_hull_meV_per_atom": 78, "band_gap_eV": 4.26, "magnetic_order": "ferromagnetic", "kind_of_order_is_decided_in_this_method": false}, "notes_on_the_results": {"notes": ["Both edges belong to the majority spin.", "The remaining notes are on the crystal's structure and ground state.", "The magnetic order is undecided, since the lowest states are too close to rank with confidence.", "The gap depends on the order: in r²SCAN+U+rVV10 and on the same k-points, another state, with opposed spins and no net moment, has a gap that is 0.28 eV wider."], "on_the_method": {"known_error": "We have no test on such salts of divalent manganese, and in our tests on ten ionic halides without moments, to which it gave 4 to 6 eV, HSE06 was 1.1 to 2.6 eV narrower than the measured band gap."}}, "run_times": {"this_property": ["HSE06 single point with band energies (16 atoms, 12 k-points, bands at 4 k-points, spin-polarised): 75 s on 16 vCPUs (Intel Xeon)."]}}